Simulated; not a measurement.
{"formula": "Mn8O10Cl3", "space_group": "P1", "property": "Bader charges", "method": {"name": "r²SCAN+U (U = 1.7 eV on Mn), with Bader's analysis of the density", "program": "our DFT code", "known_error": "In our tests on over 100 crystals, our DFT code's and VASP's mean charges of an element differed by 0.01 e in the median, and by about 0.3 e at most, in perchlorates, where our DFT code's match a calculation with all the electrons."}, "notes": ["Sites are numbered by element in the order of the structure's list, and are given only where an element's atoms differ by 0.05 e or more.", "A Bader charge is not an oxidation state: in a salt it's usually smaller, and in an alloy it also counts how the atoms share the space.", "Our own script averages the atoms' charges, and gives any maximum of the density on a bond between two like atoms of a non-metal or metalloid to those atoms.", "The remaining notes are on the crystal's structure and ground state.", "In our tests on oxides of divalent Mn or Ni, the gap in r²SCAN with a U was mostly too narrow, by up to 1.8 eV.", "r²SCAN+U can choose the wrong magnetic order, or give one to a crystal that really has none.", "With a U, an order of the d orbitals can distort a crystal far more than it really does."], "values": {"mean_charges_e": {"Mn": 1.77, "O": -1.19, "Cl": -0.75}, "charges_of_unlike_sites_e": {"Mn1": 1.79, "Mn2": 1.79, "Mn3": 1.58, "Mn4": 1.78, "Mn5": 1.78, "Mn6": 1.95, "Mn7": 1.78, "Mn8": 1.79, "Mn9": 1.78, "Mn10": 1.48, "Mn11": 1.78, "Mn12": 1.79, "Mn13": 1.78, "Mn14": 1.95, "Mn15": 1.79, "Mn16": 1.78, "O1": -1.15, "O2": -1.25, "O3": -1.16, "O4": -1.26, "O5": -1.16, "O6": -1.26, "O7": -1.25, "O8": -1.16, "O9": -1.16, "O10": -1.15, "O11": -1.15, "O12": -1.16, "O13": -1.16, "O14": -1.25, "O15": -1.26, "O16": -1.16, "O17": -1.25, "O18": -1.16, "O19": -1.26, "O20": -1.15}, "mean_basin_volumes_Å3": {"Mn": 9.0, "O": 12.8, "Cl": 27.7}}, "structure": {"cell": {"a": 9.276, "b": 9.276, "c": 9.281, "alpha": 119.69, "beta": 90.46, "gamma": 119.71}, "sites": [["Mn", "1a", 0, 0, 0], ["Mn", "1a", 0.0002, 0.2967, 0.2957], ["Mn", "1a", 0.0004, 0.6486, 0.647], ["Mn", "1a", 0.0042, 0.9997, 0.6421], ["Mn", "1a", 0.0067, 0.2964, 0.6405], ["Mn", "1a", 0.2505, 0.1484, 0.3971], ["Mn", "1a", 0.3472, 0.0001, 0.0048], ["Mn", "1a", 0.3518, 0.0018, 0.6479], ["Mn", "1a", 0.3583, 0.6603, 0.6522], ["Mn", "1a", 0.4979, 0.647, 0.1468], ["Mn", "1a", 0.6432, 0.2971, 0.3002], ["Mn", "1a", 0.6482, 0.2955, 0.6461], ["Mn", "1a", 0.6537, 0.6593, 0.6524], ["Mn", "1a", 0.7504, 0.1483, 0.8972], ["Mn", "1a", 0.9942, 0.6388, 0.2905], ["Mn", "1a", 0.9949, 0.6356, 0.9929], ["O", "1a", 0.0877, 0.8222, 0.2337], ["O", "1a", 0.0957, 0.8438, 0.949], ["O", "1a", 0.0973, 0.1497, 0.2448], ["O", "1a", 0.1005, 0.8446, 0.5409], ["O", "1a", 0.1033, 0.1468, 0.5438], ["O", "1a", 0.1073, 0.4536, 0.5463], ["O", "1a", 0.3016, 0.8559, 0.7536], ["O", "1a", 0.3979, 0.1488, 0.2509], ["O", "1a", 0.404, 0.1496, 0.551], ["O", "1a", 0.4131, 0.4744, 0.5596], ["O", "1a", 0.588, 0.1482, 0.0598], ["O", "1a", 0.5961, 0.1485, 0.7439], ["O", "1a", 0.6035, 0.8554, 0.7506], ["O", "1a", 0.6992, 0.4534, 0.5521], ["O", "1a", 0.8948, 0.442, 0.3452], ["O", "1a", 0.8964, 0.4416, 0.0451], ["O", "1a", 0.8997, 0.4412, 0.7413], ["O", "1a", 0.9037, 0.1486, 0.0517], ["O", "1a", 0.9051, 0.8556, 0.7488], ["O", "1a", 0.9139, 0.1496, 0.7349], ["Cl", "1a", 0.3037, 0.6478, 0.9505], ["Cl", "1a", 0.3054, 0.2566, 0.9533], ["Cl", "1a", 0.3054, 0.6509, 0.3457], ["Cl", "1a", 0.6967, 0.0419, 0.3442], ["Cl", "1a", 0.6975, 0.6488, 0.9501], ["Cl", "1a", 0.6987, 0.6506, 0.3445]], "relaxed_in": "r²SCAN+U (U = 1.7 eV on Mn)", "starting_structure": "a measured one from the Crystallography Open Database"}, "ground_state": {"method": "r²SCAN+U", "program": "our DFT code", "energy_above_hull_meV_per_atom": 0, "magnetic_order": "antiferromagnetic"}, "notes_on_the_results": {"notes": ["The remaining notes are on the crystal's structure and ground state.", "The crystal's structure is within 0.1 Å of space group I422.", "The crystal's relaxation began in space group I4/mmm with 42 atoms in the primitive cell, and didn't keep that symmetry."]}, "run_times": {"this_property": ["Our DFT code, r²SCAN+U single point with Bader charges (84 atoms, 32 k-points, spin-polarised): 8.5 min on 32 vCPUs (AMD EPYC)."]}}